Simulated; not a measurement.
{"step": "NiCl2* → NiCl* + Cl*", "covered_by": "CH3*, 6 in the cell, or 5.2 a nm²", "face": "NiSi₂(111)", "about": "Part of a network of reactions for the thermal atomic layer deposition of NiSi2 on itself. The slab was cut from the crystal at rev-vdW-DF2's lattice (a = 5.437 Å), and is 10.9 Å thick, with its lowest 50% of atoms held and Si outermost. In rev-vdW-DF2 it had the lowest surface energy of 18 endings of 9 low-index faces that aren't polar, each in its smallest cell, at chemical potentials midway between those of the film's equilibria with its two neighbouring solids. In rev-vdW-DF2's tests of this slab with Cl, CO and an adatom, a finer k-mesh than the energies' moved an energy of adsorption by up to 0.02 eV (2.5%), a wider cell (where the site was the same) by 0.009 eV (1.1%), and more held layers by 0.01 eV (1.2%), where the percentages are of those energies' mean size.", "method": "Plane-wave PAW DFT in our DFT code. rev-vdW-DF2 made the structures and vibrations, from starts that learned potentials proposed, and r²SCAN+rVV10, optB88-vdW and RPBE are single points on those structures. optB88-vdW is close kin to rev-vdW-DF2, so their agreement shows little. RPBE has no dispersion, so it binds large fragments too weakly, to the slab and to each other. A star marks what is adsorbed. Energies are electronic, with no zero-point energy unless they say so. PET-MAD ran with D3 dispersion. The slab is Ni36Si72, with its lowest 54 atoms held, in a cell of 1.15 nm² by 27.5 Å, with a dipole correction. Its k-mesh is 2×2 shifted for structures and 3×3 shifted for energies, which are extrapolated from a Gaussian smearing of 0.2 eV. Each energy had a search for lower electronic states. rev-vdW-DF2's also tested for a magnet, and the other methods have spin only where it found one. In a bond or a structure the slab's atoms are marked (s) and the layer's (l), and z is from the slab's highest atom under the layer alone. Atoms count as bonded within 1.22 times the sum of their covalent radii plus 0.1 Å, and hollows of different stacking aren't told apart. Wavenumbers are with the slab held still, so by the reduced mass the stretch of a bond to one of its atoms is too low, by up to about half where that atom is much the lighter. The layer is held still too, so the stretch of a heavy atom's bond to one of its light atoms can be several times too low. The layer's copies are spectators, and whatever the equation names is added to them. Every structure has that same count, which stay whole on the slab but are arranged anew, and its energy is taken against the layer alone, as its own search arranged it, which needn't be the lowest way. What is added can squeeze the spectators into the rest of a small cell, which can cost more than on a wide face at this coverage. Only a metal atom that is added, bare or in a complex, may bond to spectators, and not if one of its ligands is their like. Any other bond to one counts as another species, and so as another step. Whether such a layer would form, or last at a process's temperature, isn't tested here. Each reactant and product is at its lowest found, in a cell of its own with the whole layer. But NiCl2* was sought by landing the free molecule, so a lower form may lie behind a barrier. A path may pass through such a form, and the values still count from the given one.", "the_layer_alone_in_rev-vdW-DF2": {"copies_by_their_bonds": {"C to 1 Si": 6}}, "search": "The learned potential PET-MAD began 18 scans and 40 guesses with the bonds half made, tried tops in 80 further arrangements of the spectators, and refined the lowest. DFT tried 4 of its lowest paths, and a lower one may exist. Moves between sites, of the spectators too, are taken to be faster than the step.", "known_errors": ["Against 15 barriers of small molecules on Ru, Rh, Ir and NiAl, derived from measurements (three are those of functionals that match molecular beams, one of them RPBE), the mean absolute error was 0.41 eV (46% of the mean size) in rev-vdW-DF2, 0.50 (55%) in r²SCAN+rVV10, 0.35 (39%) in optB88-vdW and 0.16 (18%) in RPBE. On average rev-vdW-DF2 put the 7 from the gas 0.56 eV (77%) too low, the 5 splittings on the surface 0.29 eV (31%) too low and the 3 recombinations 0.28 eV (22%) too high. In rev-vdW-DF2, 29 differences between them of over 0.2 eV (0.87 on average) were 58% off, and 86% had the right sign. So rev-vdW-DF2 missed our pass mark (0.2 eV and 25%, with differences under 50% off and 85% right in sign). RPBE met it. Trends between faces are barely tested. No measured case had a halogen, a precursor or a large ligand, or was on Mo or a silicide.", "In all 26 whole reactions that were checked against tabulated enthalpies (of metal halides, carbonyls and RuO₄), all four methods put the way from the gaseous precursor to the film too far uphill, by a mean 1.6 to 1.9 eV a molecule (47% to 57% of the mean size). Their spread doesn't show this error, and how it's shared among the steps is unknown.", "That check is of clean faces. Among spectators only two values were checked, water's binding among O on Ru and CO's barrier to burning among O on Rh (with 0.44 of a layer, against the measured 0.5), and the mean absolute error was 0.18 eV (20% of the mean size) in rev-vdW-DF2, 0.33 (37%) in r²SCAN+rVV10, 0.18 (21%) in optB88-vdW and 0.27 (30%) in RPBE. These are too few for a pass.", "A lower arrangement may exist. A fragment that is no step's reactant has seldom had such a start.", "Of 161 random states and tops on covered faces, a search twice as long from another seed found one lower by over 0.1 eV for 29 (18%), by 1.12 eV at most, and only a higher one for 25. It found one for 1 of the 2 that had none.", "In 14 random cases with no spin in the narrower cells, VASP's r²SCAN+rVV10 gave the saddles' heights over their two ends within 0.008 eV of this program's on average (1.0% of their mean size), and 0.04 eV at worst."], "outcome": "On the lowest proposed path DFT found no saddle, and its start relaxed straight to the products. The top is no stationary point: DFT relaxed it with its reacting coordinates held where PET-MAD's path was highest, and with springs on any other bond within the adsorbate that was about to part.", "entrance": "PET-MAD pressed the molecule through the layer onto the slab and lifted it off in several ways, and DFT relaxed only the highest point of the lowest one or two, with the height of its centre held and springs that keep its bonds from stretching far, which can raise it. A point whose layer then moved by over 0.8 Å is passed over, so the easiest way in may be lower. It lay 3.3 Å from the slab, and at -1.00 eV against the free molecule in rev-vdW-DF2. So no clear barrier over the gas was seen, but the potential may hide one further in. The layer moved by up to 0.3 Å in that relaxation, so a point further in may lie higher.", "in_rev-vdW-DF2": {"apart": {"NiCl2*": "Ni to 1 Ni and 2 Si; Cl to 1 Si (×2)", "Cl*": "Cl to 1 Si"}, "along_the_path": {"top": {"eV_against_the_top_on_the_structures_mesh": 0.0, "parting_Ni1–Cl3_Å": 2.9, "bonded": "Ni to 1 Ni and 2 Si; Cl to 1 Si"}, "after": {"eV_against_the_top_on_the_structures_mesh": -0.01, "parting_Ni1–Cl3_Å": 2.98, "bonded": "Ni to 1 Ni and 2 Si; Cl to 1 Si"}}, "at_the_top": {"bonds_to_the_slab_Å": {"Ni1–Si(s)": [2.3, 2.31], "Ni1–Ni(s)": [2.38], "Cl3–Si(s)": [2.14]}, "own_bonds_Å": {"Ni1–Cl2": 2.1}, "bader_charge_e": -1.14, "bader_charges_e": {"Ni1": 0.12, "Cl2": -0.55, "Cl3": -0.71}, "work_function_eV": {"the_layer_alone": 4.17, "with_it": 5.02}, "wavenumbers_cm-1": "22 71 80 90 103 144 171 283 398", "to_the_nearest_spectators_Å": ["Cl2–H(l) 2.60", "Cl3–H(l) 2.87", "Cl3–H(l) 2.88"], "structure_Å": "Ni1 0.00 0.00 1.37; Cl2 0.59 0.28 3.36; Cl3 -2.44 -1.38 2.10; Ni(s) -0.53 -0.30 -0.93; Si(s) 1.41 -1.25 0.05; Si(s) -0.39 1.86 0.06; Si(s) -2.39 -1.37 -0.04; H(l) 2.74 1.32 2.34; H(l) -0.54 -3.54 2.23; H(l) -5.30 -1.58 2.31"}}, "notes": ["NiCl* has no energy on this layer, as no state was found in which both stay whole, with no bond between them that would count as another species.", "Where a top lies below the reactants or the products, the barrier is only the rise to the higher of those."], "doubts": ["Some of these results are doubtful; see the notes after them."], "notes_on_the_results": {"doubts": ["In rev-vdW-DF2 4 of 6 starts of NiCl2* didn't stay as they were. The lowest of those became NiCl* + Cl*, 0.17 eV below the given state, which may be short-lived.", "On PET-MAD 9 of 56 starts of NiCl2* broke up, so it may split where it reaches the slab, as most of those starts put it in a ready hole in the layer. Its state is only the lowest that stayed whole.", "On PET-MAD 18 of 48 starts of NiCl2* on the clean face broke up, so it may split as it lands. Its state is only the lowest that stayed whole."]}, "run_times": ["a search for a fragment's layers with the learned potential PET-MAD (180 atoms): 7,710 s on 16 vCPUs (AMD EPYC).", "anneals by molecular dynamics, and relaxations with a learned potential, and not DFT (132 atoms): 97 s on one shared H100.", "relaxations with a learned potential, and not DFT (132 atoms): 1 s on one shared H100.", "rev-vdW-DF2 relaxation of a slab in our DFT code, 3 runs (132 atoms): 87 to 113 s each on 16 vCPUs (AMD EPYC).", "rev-vdW-DF2 single point on a slab in our DFT code, with a search for lower electronic states, 3 runs (132 to 135 atoms): 97 to 503 s each on 16 vCPUs (AMD EPYC, Intel Xeon).", "a search for a fragment's poses with the learned potential PET-MAD (111 atoms): 668 s on 16 vCPUs (AMD EPYC).", "a search for a step's saddles with the learned potential PET-MAD, 2 runs (111 to 135 atoms): 1,318 to 3,173 s each on 16 vCPUs (AMD EPYC).", "a search for a fragment's poses among spectators with the learned potential PET-MAD (135 atoms): 914 s on 16 vCPUs (Intel Xeon).", "rev-vdW-DF2 search for a saddle and its ends in our DFT code, with the learned potential PET-MAD choosing the steps (135 atoms): 1,676 s on 16 vCPUs (Intel Xeon).", "r²SCAN+rVV10 single point on a slab in our DFT code, with a search for lower electronic states, 2 runs (132 to 135 atoms): 200 to 291 s each on 16 vCPUs (AMD EPYC, Intel Xeon).", "optB88-vdW single point on a slab in our DFT code, with a search for lower electronic states, 2 runs (132 to 135 atoms): 85 to 281 s each on 16 vCPUs (AMD EPYC, Intel Xeon).", "RPBE single point on a slab in our DFT code, with a search for lower electronic states, 2 runs (132 to 135 atoms): 65 to 137 s each on 16 vCPUs (AMD EPYC, Intel Xeon).", "rev-vdW-DF2 force constants of an adsorbate by finite differences in our DFT code (135 atoms): 494 s on 16 vCPUs (Intel Xeon)."]}